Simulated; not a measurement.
{"formula": "Ca3MgIn12", "space_group": "P4/mmm", "property": "Bader charges", "method": {"name": "r²SCAN, with Bader's analysis of the density", "program": "our DFT code", "known_error": "In our tests on over 100 crystals, our DFT code's and VASP's mean charges of an element differed by 0.01 e in the median, and by about 0.3 e at most, in perchlorates, where our DFT code's match a calculation with all the electrons."}, "notes": ["Sites are numbered by element in the order of the structure's list, and are given only where an element's atoms differ by 0.05 e or more.", "A Bader charge is not an oxidation state: in a salt it's usually smaller, and in an alloy it also counts how the atoms share the space.", "Our own script averages the atoms' charges, and gives any maximum of the density on a bond between two like atoms of a non-metal or metalloid to those atoms.", "Electrons between the atoms, as in an electride, count as an atom's unless the density has a maximum there."], "values": {"mean_charges_e": {"Ca": 1.3, "Mg": 1.48, "In": -0.45}, "charges_of_unlike_sites_e": {"In1": -0.4, "In2": -0.5, "In3": -0.44, "In4": -0.44, "In5": -0.47}, "mean_basin_volumes_Å3": {"Ca": 14.6, "Mg": 8.0, "In": 29.5}}, "structure": {"cell": {"a": 4.663, "c": 18.652}, "sites": [["Ca", "1a", 0, 0, 0], ["Ca", "2g", 0, 0, 0.2548], ["Mg", "1b", 0, 0, 0.5], ["In", "1c", 0.5, 0.5, 0], ["In", "1d", 0.5, 0.5, 0.5], ["In", "2h", 0.5, 0.5, 0.2482], ["In", "4i", 0, 0.5, 0.1268], ["In", "4i", 0, 0.5, 0.382]], "relaxed_in": "r²SCAN", "starting_structure": "a calculated one from the Alexandria database"}, "ground_state": {"method": "r²SCAN", "program": "our DFT code", "energy_above_hull_meV_per_atom": 27, "magnetic_order": "none"}, "run_times": {"this_property": ["Our DFT code, r²SCAN single point with Bader charges (16 atoms, 588 k-points): 23 s on 16 vCPUs (AMD EPYC)."]}}